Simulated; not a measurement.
{"formula": "Na3N", "space_group": "P6/mmm", "property": "Bader charges", "method": {"name": "r²SCAN, with Bader's analysis of the density", "program": "our DFT code", "known_error": "In our tests on over 100 crystals, our DFT code's and VASP's mean charges of an element differed by 0.01 e in the median, and by about 0.3 e at most, in perchlorates, where our DFT code's match a calculation with all the electrons."}, "notes": ["A Bader charge is not an oxidation state: in a salt it's usually smaller, and in an alloy it also counts how the atoms share the space.", "Our own script averages the atoms' charges, and gives any maximum of the density on a bond between two like atoms of a non-metal or metalloid to those atoms.", "Electrons between the atoms, as in an electride, count as an atom's unless the density has a maximum there.", "The remaining notes are on the crystal's structure and ground state.", "A real form can lie above another if it is made at high pressure or temperature. DFT can also misrank two forms, as r²SCAN puts rutile above anatase, and hcp Co above bcc."], "caution": "The crystal's structure or ground state is in some doubt; see the notes after the results.", "values": {"mean_charges_e": {"Na": 0.74, "N": -2.22}, "mean_basin_volumes_Å3": {"Na": 12.6, "N": 41.7}}, "structure": {"cell": {"a": 4.407, "c": 4.726}, "sites": [["Na", "1a", 0, 0, 0], ["Na", "2d", "1/3", "2/3", 0.5], ["N", "1b", 0, 0, 0.5]], "relaxed_in": "r²SCAN", "starting_structure": "a calculated one from the Materials Project"}, "ground_state": {"method": "r²SCAN", "program": "our DFT code", "energy_above_hull_meV_per_atom": 262, "magnetic_order": "none"}, "notes_on_the_results": {"notes": ["The remaining notes are on the crystal's structure and ground state.", "Another structure of this formula, a measured one (COD 4308277) in space group Pm-3m, lies 14 meV per atom below the crystal.", "The ground state's bands, in r²SCAN, touch or overlap only slightly, and that functional can close a real gap."]}, "run_times": {"this_property": ["Our DFT code, r²SCAN single point with Bader charges (4 atoms, 3,150 k-points): 17 s on 4 vCPUs (Intel Xeon)."]}}